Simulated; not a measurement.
{"formula": "GaIrSe3", "space_group": "P2_1/m", "property": "orbital make-up of the electronic states", "method": {"name": "r²SCAN+rVV10, with Löwdin's projections of the states", "program": "our DFT code", "known_error": "In our tests on 61 crystals, our DFT code and VASP agreed within 0.05 eV on a centre and 1 point on a share nine times in ten, but another choice of orbitals often changes a share by 10 to 60% of itself, and typically moves a centre by 0.1 eV, or by 0.3 for an early metal's d and 0.7 for a metal's p."}, "notes": ["Our DFT code projects the states on free atoms' orbitals, made orthogonal by Löwdin's method, and our own script averages over energy, so counts and shares are approximate.", "A shell's centre is the mean energy of the middle 80% of its filled states, over all its element's atoms, and its marks are the means around their 10% and 90% points. Its count includes its share of the bonds, so a formally empty shell has one too.", "Energies are from the valence-band top, and states are counted down to −12 eV, or −17 for Ga 4s, Ga 4p and Se 4p. A shell may have gaps between its marks, so its centre is a mean and needn't be a level. Weight in a distant band can pull a mark far out, and the centre too.", "The shares of the highest filled and the lowest empty state are means over any states that are degenerate with them. Those within 0.3 eV can differ, since a flatter band nearby can outweigh that state.", "The rest of the states lies in shells that aren't named, such as most elements' outer s, or in no orbital, as between the atoms. Most metals' empty p shells aren't projected on, so their neighbours' counts and shares take in part of that weight.", "These states are calculated without spin–orbit coupling, which would split Ir 5d and Se 4p."], "caution": "The crystal's structure or ground state is in some doubt; see the notes after the results.", "values": {"filled_shells": {"Ga 4s": {"electrons_per_atom": 1.1, "centre_eV": -6.96, "lower_mark_eV": -13.9, "upper_mark_eV": -2.5}, "Ga 4p": {"electrons_per_atom": 1.7, "centre_eV": null, "lower_mark_eV": null, "upper_mark_eV": -1.3}, "Ir 5d": {"electrons_per_atom": 7.7, "centre_eV": -2.55, "lower_mark_eV": -5.1, "upper_mark_eV": -0.7}, "Se 4p": {"electrons_per_atom": 4.3, "centre_eV": -3.46, "lower_mark_eV": -6.3, "upper_mark_eV": -0.9}}, "shares_within_0.3_eV_of_the_valence_band_top_percent": {"Se 4p": 52, "Ir 5d": 42, "Ga 4p": 2, "the rest": 3}, "shares_within_0.3_eV_of_the_conduction_band_bottom_percent": {"Se 4p": 33, "Ir 5d": 28, "Ga 4s": 13, "Ga 4p": 13, "the rest": 13}, "shares_of_the_highest_filled_state_percent": {"Se 4p": 48, "Ir 5d": 45, "Ga 4p": 4, "Ga 4s": 1, "the rest": 3}, "shares_of_the_lowest_empty_state_percent": {"Se 4p": 39, "Ga 4s": 22, "Ir 5d": 19, "Ga 4p": 6, "the rest": 13}}, "structure": {"cell": {"a": 6.401, "b": 3.769, "c": 9.602, "beta": 97.42}, "sites": [["Ga", "2e", 0.026, 0.25, 0.2502], ["Ir", "2e", 0.4542, 0.25, 0.8289], ["Se", "2e", 0.1433, 0.25, 0.6485], ["Se", "2e", 0.3968, 0.25, 0.2991], ["Se", "2e", 0.7102, 0.25, 0.0528]], "relaxed_in": "r²SCAN+rVV10", "starting_structure": "a calculated one from the Alexandria database"}, "ground_state": {"method": "r²SCAN+rVV10", "program": "our DFT code", "energy_above_hull_meV_per_atom": 88, "magnetic_order": "none"}, "notes_on_the_results": {"notes": ["Part of Ga 4p lies far down, among the s bands, which pull its lower mark down to −13.9 eV, and can pull its centre too, which comes out at −6.29 eV, so neither is given as a value.", "The remaining notes are on the crystal's structure and ground state.", "Another structure of this formula, one built by analogy with a form of GaRhSe₃, in space group Pnma, lies 64 meV per atom below the crystal.", "At its size, the gap in r²SCAN+rVV10 is typically 20 to 40% too narrow, by our tests, and can be under half the real one."]}, "run_times": {"this_property": ["Our DFT code, r²SCAN+rVV10 single point with density of states (10 atoms, 120 k-points, 810-point k-mesh for the density of states): 27 s on 16 vCPUs (AMD EPYC)."]}}